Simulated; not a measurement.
{"material": "VNi3", "structure_type": "space group I4/mmm", "space_group": "I4/mmm (139)", "method": "Plane-wave PAW DFT, on a perfect, fully ordered crystal. r²SCAN, PBEsol and RPBE each relaxed it at 0 K within its space group, and searched its primitive cell for a lower electronic or magnetic state. Each keeps its own lattice. The main method is r²SCAN, whose lattice and moments any further method takes, with no such search. Spin–orbit coupling is left out unless it's named. Each film or square line is a flawless single crystal at 295 K, with the bulk's bands, and with walls that are assumed to scatter every electron diffusely. Grain boundaries, liners, surface states and confinement are left out, so the narrowest widths only show that model's limit. It's solved in the relaxation-time approximation, in which each state takes the transport time of the nearest patch of the Fermi surface in the bulk's full Boltzmann solution for scattering by phonons. A mean is over 192 evenly spread orientations, as for long grains in series.", "lab_check": "This model passed its lab check on elemental metals' films. With diffuse faces the main method differed from 16 measured rises in resistivity of thin single-crystal films, of 6 elemental metals and nearly all from one laboratory, by 39% on average (12 too low), where our limit for passing is 50%, and gave about half of the one magnet's. It differed from 12 less certain values by a factor of 1.5 on average. An earlier study of this model missed a stricter limit on more films. Lines are unchecked. No compound has a firm check.", "conventional_cell_by_method": {"r²SCAN": {"a_A": 3.489, "c_A": 7.1316}, "PBEsol": {"a_A": 3.4799, "c_A": 7.1106}, "RPBE": {"a_A": 3.5596, "c_A": 7.2737}}, "primitive_cell_in_r²SCAN": {"vectors_A": [[-1.7445, 1.7445, 3.5658], [1.7445, -1.7445, 3.5658], [1.7445, 1.7445, -3.5658]], "fractional_sites": [["V", 0.0, 0.0, 0.0], ["Ni", 0.5, 0.5, 0.0], ["Ni", 0.75, 0.25, 0.5], ["Ni", 0.25, 0.75, 0.5]]}, "largest_difference_from_a_fuller_solution_on_the_Cartesian_axes_at_5_to_20_nm_percent": {"r²SCAN": 1.8, "PBEsol": 1.9, "RPBE": 2.1}, "widths_nm": [2, 3, 4, 5, 7, 10, 15, 20, 30, 50], "mean_resistivity_uohm_cm": {"r²SCAN": {"bulk": 13.4, "film": [40.7, 32.5, 28.1, 25.3, 22.0, 19.4, 17.4, 16.3, 15.3, 14.5], "line": [74.0, 54.1, 44.0, 37.8, 30.8, 25.4, 21.2, 19.2, 17.1, 15.5]}, "PBEsol": {"bulk": 13.7, "film": [40.3, 32.3, 28.0, 25.3, 22.1, 19.6, 17.6, 16.6, 15.6, 14.8], "line": [72.4, 53.1, 43.3, 37.4, 30.6, 25.4, 21.3, 19.3, 17.3, 15.8]}, "RPBE": {"bulk": 15.7, "film": [44.0, 35.5, 30.9, 28.0, 24.6, 21.9, 19.8, 18.7, 17.6, 16.8], "line": [77.5, 57.1, 46.8, 40.6, 33.4, 27.9, 23.7, 21.6, 19.5, 17.9]}}, "least_and_most_of_the_orientations_tried_in_r²SCAN_uohm_cm": {"film": {"5 nm": [22.3, 28.7], "10 nm": [17.8, 21.3], "20 nm": [15.0, 17.4]}, "line": {"5 nm": [33.6, 42.5], "10 nm": [23.2, 27.9], "20 nm": [17.6, 20.5]}}, "by_top_face_in_r²SCAN_uohm_cm": {"(001), with the current along [100]": {"film": {"5 nm": 25.7, "10 nm": 20.1, "20 nm": 16.9}, "line": {"5 nm": 33.6, "10 nm": 24.2, "20 nm": 19.0}}, "(001), with the current at right angles to [100]": {"film": {"5 nm": 25.7, "10 nm": 20.1, "20 nm": 16.9}, "line": {"5 nm": 33.6, "10 nm": 24.2, "20 nm": 19.0}}, "(100), with the current along [010]": {"film": {"5 nm": 22.3, "10 nm": 18.4, "20 nm": 16.1}, "line": {"5 nm": 33.6, "10 nm": 24.2, "20 nm": 19.0}}, "(100), with the current at right angles to [010]": {"film": {"5 nm": 23.3, "10 nm": 17.9, "20 nm": 15.0}, "line": {"5 nm": 34.3, "10 nm": 23.2, "20 nm": 17.6}}, "(110), with the current along [1-11]": {"film": {"5 nm": 24.6, "10 nm": 18.9, "20 nm": 15.8}, "line": {"5 nm": 35.2, "10 nm": 24.0, "20 nm": 18.3}}, "(110), with the current at right angles to [1-11]": {"film": {"5 nm": 26.7, "10 nm": 20.2, "20 nm": 16.6}, "line": {"5 nm": 39.1, "10 nm": 26.0, "20 nm": 19.4}}, "(101), with the current along [010]": {"film": {"5 nm": 23.0, "10 nm": 18.7, "20 nm": 16.3}, "line": {"5 nm": 33.8, "10 nm": 24.3, "20 nm": 19.1}}, "(101), with the current at right angles to [010]": {"film": {"5 nm": 23.3, "10 nm": 18.2, "20 nm": 15.4}, "line": {"5 nm": 35.2, "10 nm": 23.6, "20 nm": 17.9}}, "(111), with the current along [1-10]": {"film": {"5 nm": 28.7, "10 nm": 21.3, "20 nm": 17.4}, "line": {"5 nm": 42.4, "10 nm": 27.8, "20 nm": 20.5}}, "(111), with the current at right angles to [1-10]": {"film": {"5 nm": 23.7, "10 nm": 18.1, "20 nm": 15.2}, "line": {"5 nm": 34.3, "10 nm": 23.3, "20 nm": 17.8}}}, "mean_resistivity_of_a_10_nm_line": {"range_across_methods_as_percent_of_their_mean": 9.7, "over_copper's_in_the_same_functional": {"r²SCAN": 3.13, "PBEsol": 3.16, "RPBE": 3.22}}, "mean_resistivity_of_a_5_nm_line": {"range_across_methods_as_percent_of_their_mean": 8.3, "over_copper's_in_the_same_functional": {"r²SCAN": 2.61, "PBEsol": 2.61, "RPBE": 2.63}}, "run_times": ["r²SCAN relaxation of the crystal, with a search for lower electronic states, in the DFT code (4 atoms): 460 s on 32 vCPUs (Intel Xeon).", "PBEsol relaxation of the crystal, with a search for lower electronic states, in the DFT code (4 atoms): 223 s on 32 vCPUs (Intel Xeon).", "RPBE relaxation of the crystal, with a search for lower electronic states, in the DFT code (4 atoms): 363 s on 32 vCPUs (Intel Xeon).", "r²SCAN phonons and phonon-limited resistivity, in the DFT code (4 atoms): 145 s on one H100.", "PBEsol phonons and phonon-limited resistivity, in the DFT code (4 atoms): 75 s on one H100.", "RPBE phonons and phonon-limited resistivity, in the DFT code (4 atoms): 89 s on one H100."]}